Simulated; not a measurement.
{"formula": "Cr3Co", "space_group": "Pm-3n", "property": "a calculation that gave no result", "of": {"calculation": "a slab", "settings": {"faces": 3, "most_electrons": 2100, "hybrid_electrons": 1200, "states": true, "thickness": 12, "hybrid": false}, "face": "(1 0 0)", "cut": "2 of 2"}, "method": {"name": "a slab, for the crystal as relaxed in r²SCAN", "program": "dft"}, "notes": ["The remaining notes are on the crystal's structure and ground state.", "r²SCAN puts the magnetic metals Cr, Fe and Co too low in energy beside many of their compounds, so one that has been made can seem unstable, most of all where that element is among its competing phases.", "r²SCAN can give a metal moments that are too large, or that the real one lacks, and can choose the wrong order."], "caution": "The crystal's structure or ground state is in some doubt; see the notes after the results.", "structure": {"cell": {"a": 4.545}, "sites": [["Cr", "6c", 0.25, 0, 0.5], ["Co", "2a", 0, 0, 0]], "relaxed_in": "r²SCAN", "starting_structure": "a calculated one from the Alexandria database"}, "ground_state": {"method": "r²SCAN", "program": "dft", "energy_above_hull_meV_per_atom": 252, "magnetic_order": "ferrimagnetic", "kind_of_order_is_decided_in_this_method": false}, "notes_on_the_results": {"notes": ["The slab of (1 0 0) gave no values. A run needed more time or memory than it was given.", "The remaining notes are on the crystal's structure and ground state.", "The magnetic order is undecided, since the lowest states are too close to rank with confidence.", "In its magnetic order, a distortion strains the crystal by up to 0.6% and shifts atoms by up to 0.02 Å, which is averaged out in the structure that is given."]}, "run_times": {"this_calculation": ["The learned potential PET-OMat, first guess at the structure, which DFT may not use (16 atoms): 9 s on 4 vCPUs (AMD EPYC).", "The learned potential PET-OMat, screening and relaxations of candidate slabs, 4 runs (at most 96 atoms): from 50 s (1 face) to 4.5 min (5 faces) on 16 vCPUs (AMD EPYC), summing to 10 min.", "r²SCAN relaxation in a fixed cell, with its SCF unconverged, 2 runs (spin-polarised, cell with vacuum): 54 min (48 atoms, 36 k-points) and 93 min (64 atoms, 24 k-points) on 16 vCPUs (AMD EPYC).", "r²SCAN relaxation in a fixed cell, 2 runs (spin-polarised, cell with vacuum): 3.0 h (48 atoms, 36 k-points, 7 steps) and 3.5 h (64 atoms, 24 k-points, 6 steps) on 32 vCPUs (AMD EPYC).", "r²SCAN relaxation in a fixed cell, 5 runs (spin-polarised, cell with vacuum): from 35 min (32 atoms, 36 k-points, 7 steps) to 4.1 h (64 atoms, 24 k-points, 8 steps) on 16 vCPUs, summing to 12 h.", "r²SCAN single point, 5 runs (spin-polarised, cell with vacuum): from 32 min to 68 min (both of those: 64 atoms, 54 k-points) on 32 vCPUs, summing to 4.3 h.", "r²SCAN single point, 6 runs (spin-polarised): from 8.6 min (16 atoms, 1,053 k-points) to 3.6 h (64 atoms, 45 k-points, cell with vacuum) on 16 vCPUs (AMD EPYC), summing to 7.2 h.", "r²SCAN relaxation in a fixed cell, unfinished (96 atoms, 18 k-points, spin-polarised, cell with vacuum): 5.1 h on 16 vCPUs (AMD EPYC).", "r²SCAN single point, with its SCF unconverged, 2 runs (spin-polarised, cell with vacuum): 60 min (32 atoms, 81 k-points) and 97 min (64 atoms, 45 k-points) on 16 vCPUs (AMD EPYC).", "r²SCAN single point, out of memory (64 atoms, 45 k-points, spin-polarised, cell with vacuum): 9 s on 32 vCPUs (Intel Xeon).", "Together these used 816 vCPU-hours."]}}